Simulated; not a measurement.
{"material": "a (001) superlattice of rutile TiO₂ and SnO₂, with 1 and 3 planes of cations in turn, stress-free", "wanted": "its energy against competing phases", "series": ["a (hkl) superlattice of rutile TiO₂ and SnO₂, with 1 and 3 planes of cations in turn, stress-free: the layers' plane changes", "a (001) superlattice of rutile TiO₂ and SnO₂, stress-free: the number of planes of each changes", "a (001) superlattice of rutile TiO₂ and another oxide, with 1 and 3 planes of cations in turn, stress-free: that oxide changes"], "method": "Plane-wave PAW DFT in VASP 6.6.1 (a patched build, r10), at 0 K and without spin, in a neutral periodic cell, Ti₂Sn₆O₁₆. It has a cutoff of 600 eV, mostly the GW potentials, a correction for Pulay stress, and 16 k-points, moved a quarter of a step off Γ. The learned potential PET-MAD searched for distortions from 34 shaken starts, and PBEsol relaxed its lowest minimum. Each functional relaxed the atoms and the lattice itself, and went on downhill wherever a vibration at Γ was unstable, alone or with a strain, whose stiffness was taken from the learned potential. So only distortions with this cell's period were tried. Each other phase has its own search and relaxations, in a cell and on a k-mesh of its own. HSE06's energies are for the r²SCAN+rVV10 structures, as PBEsol's on a fine k-mesh plus the hybrid's change from it on a coarse one.", "definitions": "A formula unit is that of the undoped host, TiO₂, with its share of any added or missing atoms. Energies have no zero-point or thermal part, and no surfaces. A cell's framework is the bonds of the cations on Ti's sites, up to 1.3 times each one's mean length. The cell counts as its phase while it keeps most of the ideal framework's bonds, gains few others, and keeps roughly its shape, so it may be tilted, distorted, or rebuilt around a dopant. Coordinations are Hoppe's effective ones. Other compounds of these elements, which weren't tried, may lie lower.", "known_errors": ["Against measurements, where the first method is judged by marks that were set beforehand.", "The enthalpy from undoped rutile to anatase, brookite and α-PbO₂-type TiO₂, in r²SCAN+rVV10, PBEsol, the LDA and HSE06: 3 changes are off by 169%, 287%, 240% and 305% of their mean size (mark 50%); the sign is right in 0, 0, 0 and 0 of 3 (mark 100%). That misses.", "No superlattice has a check against measurements.", "No energy of splitting has a check against measurements.", "In four cases, finer k-meshes moved these energies by up to 1.5 meV per formula unit (6% of that difference), and HSE06's by up to 4 meV (1% of that one).", "The learned potential slightly favours polar forms. Of the first 135 cells that were searched again from another seed, two ended lower, by 1 and 4 meV per formula unit. "], "a_formula_unit_could_split_into": {"rutile TiO₂": 0.25, "rutile SnO₂": 0.75}, "its energy over the compounds into which it could split, in meV per formula unit": {"r²SCAN+rVV10": 67.0, "PBEsol": 70.6, "LDA": 75.4, "HSE06": 68.2, "methods_agree_on_the_sign": "yes"}, "each_phase_in_r²SCAN+rVV10": {"rutile": {"space_group": "Cmmm", "a_b_c_A": [4.705, 4.705, 3.147], "volume_per_formula_unit_A3": 34.83, "mean_bond_A_and_coordination": {"Sn": [2.057, 6.0], "Ti": [1.972, 6.0]}, "framework's_bonds": {"ideal": 48, "lost": 0, "new": 0}, "largest_shift_from_an_ideal_site_A": 0.07, "HSE06_gap_eV": 3.75}, "rutile TiO₂": {"space_group": "P4_2/mnm", "a_b_c_A": [4.584, 4.584, 2.951], "volume_per_formula_unit_A3": 31.0, "mean_bond_A_and_coordination": {"Ti": [1.954, 6.0]}, "framework's_bonds": {"ideal": 48, "lost": 0, "new": 0}, "largest_shift_from_an_ideal_site_A": 0.0, "HSE06_gap_eV": 3.4}, "rutile SnO₂": {"space_group": "P4_2/mnm", "a_b_c_A": [4.747, 4.747, 3.201], "volume_per_formula_unit_A3": 36.07, "mean_bond_A_and_coordination": {"Sn": [2.061, 6.0]}, "framework's_bonds": {"ideal": 48, "lost": 0, "new": 0}, "largest_shift_from_an_ideal_site_A": 0.01, "HSE06_gap_eV": 2.91}}, "run_times": ["a search with the learned potential PET-MAD, 3 runs (24 atoms): 56 to 63 s each on 16 vCPUs (AMD EPYC).", "PBEsol relaxation in VASP, 8 runs (24 atoms): 154 to 585 s each on 16 vCPUs (AMD EPYC, Intel Xeon).", "PBEsol forces on displaced atoms in VASP, 11 runs (24 atoms): 504 to 1,008 s each on 16 vCPUs (AMD EPYC, Intel Xeon).", "r²SCAN+rVV10 relaxation in VASP, 4 runs (24 atoms): 765 to 1,492 s each on 16 vCPUs (AMD EPYC).", "PBEsol permittivity and Born charges by perturbation theory in VASP, 4 runs (24 atoms): 1,226 to 1,916 s each on 16 vCPUs (AMD EPYC).", "r²SCAN+rVV10 forces on displaced atoms in VASP, 7 runs (24 atoms): 626 to 1,019 s each on 16 vCPUs (AMD EPYC, Intel Xeon).", "r²SCAN+rVV10 relaxation under constant forces in VASP (24 atoms): 648 s on 16 vCPUs (AMD EPYC).", "r²SCAN+rVV10 levels on a fine mesh in VASP (24 atoms): 658 s on 16 vCPUs (AMD EPYC).", "PBEsol relaxation under constant forces in VASP (24 atoms): 241 s on 16 vCPUs (AMD EPYC).", "PBEsol levels on a fine mesh in VASP, 4 runs (24 atoms): 229 to 399 s each on 16 vCPUs (AMD EPYC, Intel Xeon).", "LDA relaxation in VASP, 3 runs (24 atoms): 214 to 877 s each on 16 vCPUs (AMD EPYC, Intel Xeon).", "LDA forces on displaced atoms in VASP, 3 runs (24 atoms): 286 to 625 s each on 16 vCPUs (AMD EPYC, Intel Xeon).", "LDA permittivity and Born charges by perturbation theory in VASP (24 atoms): 1,968 s on 16 vCPUs (AMD EPYC).", "LDA relaxation under constant forces in VASP (24 atoms): 202 s on 16 vCPUs (AMD EPYC).", "LDA levels on a fine mesh in VASP (24 atoms): 174 s on 16 vCPUs (Intel Xeon).", "HSE06 single point in VASP, 3 runs (24 atoms): 648 to 766 s each on 32 vCPUs (AMD EPYC, Intel Xeon).", "dielectric-dependent hybrid single point in VASP (24 atoms): 808 s on 32 vCPUs (AMD EPYC)."]}